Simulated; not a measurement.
{"series": "Core levels after a step on hydroxylated α-Al₂O₃(0001), with 15.3 bridging OH per nm²: VOL₃ binds at O–H and loses L as HL", "what_changes": "the ligand L", "about": "These values are gathered from the members' own records, and the series may have further members that aren't given here. A pair of members is compared in the methods that have both. The methods disagree on it if two put it in opposite orders, each by more than any stated margin, and it's otherwise too close to tell if one is within that margin. Signs are counted likewise. A percentage is null where the mean size is within the margin. Agreement between methods doesn't show that they're right.", "quantities": [{"quantity": "V 2p3/2 binding energy from the clean face's vacuum level, in eV", "methods_and_checks": ["Plane-wave PAW DFT in VASP 6.6.1, as the difference of total energies with and without a core hole, corrected on a surface for the hole's periodic images. Each functional takes the same structure, which r²SCAN+rVV10 in our DFT code relaxed, mostly from a learned potential's proposal. Each element's binding energies are tied to one measured line, so the functionals' agreement on their size shows little, and it's their changes between members that test them. The runs have a frozen core, and on our test molecules r²SCAN's 2p shifts of Al, Si, P and S were on average 6 to 7% larger than all-electron PySCF's, by up to 0.6 eV, and some metals' were off by as large a share or more. A small shift whose initial- and final-state parts nearly cancel can be off by a larger one. A member with unlike atoms of an element gives the sort that its note names. Unless the quantity names an element, that atom can be of another element from one member to the next, as the one that binds comes first. Outside metals each face has its own zero, its vacuum level, so a change of binding energy between faces includes that of their potentials, and spectra wouldn't show it as it stands. Members can differ in their site and coverage, and their own records have the known errors."], "members": [{"member": "Cl", "note": "2p3/2 of V in Cl2OV, bonded to O and 2 Cl, and to 3 O of the surface; its own record has a doubt; its sort is unchecked against measurements. Its energy was slow to settle, probably as electrons drifted into a level that the hole pulls down, so every functional's value may include some or all of that transfer. Its values, but for PBEsol's, are from a second start, which stops sooner, with less transfer of electrons, and where a transfer is real the first may be the better.", "r²SCAN": 521.12, "HSE06": 521.32, "PBEsol": 520.56}, {"member": "OiPr", "note": "2p3/2 of V in C6H14O3V, bonded to 3 O, and to O of the surface; its own record has a doubt; its sort is unchecked against measurements. Its energy was slow to settle, probably as electrons drifted into a level that the hole pulls down, so every functional's value may include some or all of that transfer. Its values, but for PBEsol's, are from a second start, which stops sooner, with less transfer of electrons, and where a transfer is real the first may be the better.", "HSE06": 521.48, "PBEsol": 520.71}]}, {"quantity": "O 1s binding energy from the clean face's vacuum level, in eV", "methods_and_checks": ["Plane-wave PAW DFT in VASP 6.6.1, as the difference of total energies with and without a core hole, corrected on a surface for the hole's periodic images. Each functional takes the same structure, which r²SCAN+rVV10 in our DFT code relaxed, mostly from a learned potential's proposal. Each element's binding energies are tied to one measured line, so the functionals' agreement on their size shows little, and it's their changes between members that test them. The runs have a frozen core, and on our test molecules r²SCAN's 2p shifts of Al, Si, P and S were on average 6 to 7% larger than all-electron PySCF's, by up to 0.6 eV, and some metals' were off by as large a share or more. A small shift whose initial- and final-state parts nearly cancel can be off by a larger one. A member with unlike atoms of an element gives the sort that its note names. Unless the quantity names an element, that atom can be of another element from one member to the next, as the one that binds comes first. Outside metals each face has its own zero, its vacuum level, so a change of binding energy between faces includes that of their potentials, and spectra wouldn't show it as it stands. Members can differ in their site and coverage, and their own records have the known errors."], "members": [{"member": "Cl", "note": "1s of O in Cl2OV, bonded to V; its own record has a doubt; its sort is unchecked against measurements. Its energy was slow to settle, probably as electrons drifted into a level that the hole pulls down, so every functional's value may include some or all of that transfer.", "HSE06": 535.13, "PBEsol": 535.0}, {"member": "OiPr", "note": "1s of O in C6H14O3V, bonded to C and V; its sort is unchecked against measurements", "r²SCAN": 536.0, "HSE06": 536.01, "PBEsol": 536.08}]}, {"quantity": "shift from the substrate's own line, of a surface atom that the species has changed, in eV", "methods_and_checks": ["Plane-wave PAW DFT in VASP 6.6.1, as the difference of total energies with and without a core hole, corrected on a surface for the hole's periodic images. Each functional takes the same structure, which r²SCAN+rVV10 in our DFT code relaxed, mostly from a learned potential's proposal. Each element's binding energies are tied to one measured line, so the functionals' agreement on their size shows little, and it's their changes between members that test them. The runs have a frozen core, and on our test molecules r²SCAN's 2p shifts of Al, Si, P and S were on average 6 to 7% larger than all-electron PySCF's, by up to 0.6 eV, and some metals' were off by as large a share or more. A small shift whose initial- and final-state parts nearly cancel can be off by a larger one. A member with unlike atoms of an element gives the sort that its note names. Unless the quantity names an element, that atom can be of another element from one member to the next, as the one that binds comes first. Outside metals each face has its own zero, its vacuum level, so a change of binding energy between faces includes that of their potentials, and spectra wouldn't show it as it stands. Members can differ in their site and coverage, and their own records have the known errors."], "members": [{"member": "Cl", "note": "1s of surface O bonded to 2 Al, and to V of the species; its sort is unchecked against measurements", "r²SCAN": 0.13, "HSE06": 0.19, "PBEsol": 0.13}, {"member": "OiPr", "note": "1s of surface O bonded to 2 Al, and to V of the species; its sort is unchecked against measurements", "r²SCAN": 0.57, "HSE06": 0.64, "PBEsol": 0.57}], "agreement": {"margin": 0.1, "all methods": {"on_each_member's_sign": {"agree": 2, "disagree": 0}, "on_each_pair's_order": {"agree": 1, "disagree": 0}}, "HSE06 against r²SCAN": {"on_each_member's_sign": {"agree": 2, "disagree": 0}, "on_each_pair's_order": {"agree": 1, "disagree": 0}, "mean_difference": 0.065, "mean_absolute_difference_as_percent_of_the_mean_size": 18.6, "mean_absolute_difference_in_changes_between_members_as_percent_of_their_mean_size": 2.3}, "PBEsol against r²SCAN": {"on_each_member's_sign": {"agree": 2, "disagree": 0}, "on_each_pair's_order": {"agree": 1, "disagree": 0}, "mean_difference": 0.0, "mean_absolute_difference_as_percent_of_the_mean_size": 0.0, "mean_absolute_difference_in_changes_between_members_as_percent_of_their_mean_size": 0.0}}}]}